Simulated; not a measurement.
{"formula": "SrBe3O4", "space_group": "P-62c", "property": "Seebeck coefficient against doping and temperature", "of": {"carriers": "electrons"}, "method": {"name": "Boltzmann equation at a constant relaxation time, on HSE06's bands with spin–orbit coupling, as our own script fitted them to its levels and r²SCAN's", "program": "The DFT code and BoltzTraP2 26.3.1", "known_error": "In our only tests with gaps over 1 eV in r²SCAN, on three oxides and TiCoSb, whose gaps reach 2.2 eV, it fell short of all 14 measured coefficients, typically by a third. Our checks add no k-points between the lines that a note describes, so a value can occasionally be off by several times what they show, above all where many bands cross near an edge, as in a supercell."}, "notes": ["Each mass is that of one parabolic band with as many electrons and the same conductivity or Seebeck coefficient.", "The values without an axis are for grains of all orientations side by side.", "While one sign of carrier conducts, the coefficient depends on how the relaxation time changes with energy, and not on its length. The second set of values has scattering in proportion to the density of states, which in doped crystals missed measurements by more, nearly always falling short, and sometimes had the wrong sign.", "The highest power factor is sought among the dopings of 10¹⁷ to 10²¹ per cm³ that give the coefficient the carriers' own sign, and leave the Fermi level within 0.5 eV of the gap.", "Doping only moves the Fermi level in the static crystal's bands, which is crude at 10²¹ per cm³. Phonon drag and polarons are left out, and whether the crystal can be so doped or so heated isn't calculated.", "The remaining notes are on the crystal's structure and ground state.", "The gap in r²SCAN is typically 20 to 30% too narrow, by our tests."], "caution": "Some of these results are doubtful; see the notes after them.", "structure": {"cell": {"a": 4.587, "c": 8.917}, "sites": [["Sr", "2c", "1/3", "2/3", 0.25], ["Be", "2a", 0, 0, 0], ["Be", "4f", "1/3", "2/3", 0.5711], ["O", "2d", "2/3", "1/3", 0.25], ["O", "6g", 0.3344, 0, 0]], "relaxed_in": "r²SCAN", "starting_structure": "a measured one from the Crystallography Open Database"}, "values": {"net_doping_per_cm3": [1e+18, 1e+19, 1e+20, 1e+21], "seebeck_coefficient_microvolt_per_K": {"300 K": [-403, -212, -67, null], "600 K": [-492, -297, -123, null], "900 K": [-547, -350, -167, null]}, "seebeck_coefficient_with_scattering_by_density_of_states_microvolt_per_K": {"300 K": [-358, -171, -42, null], "600 K": [-444, -250, -83, null], "900 K": [-494, -298, -118, null]}, "seebeck_coefficient_by_axis_microvolt_per_K": {"a": {"300 K": [-404, -213, -68, null], "600 K": [-494, -299, -125, null], "900 K": [-550, -353, -170, null]}, "c": {"300 K": [-401, -210, -65, null], "600 K": [-488, -293, -118, null], "900 K": [-539, -342, -158, null]}}, "conductivity_over_relaxation_time_1e18_per_ohm_m_s": {"300 K": [0.056, 0.56, 5.3, null], "600 K": [0.054, 0.54, 5.2, null], "900 K": [0.052, 0.52, 5.0, null]}, "conductivity_over_relaxation_time_by_axis_1e18_per_ohm_m_s": {"a": {"300 K": [0.06, 0.6, 5.8, null], "600 K": [0.058, 0.58, 5.6, null], "900 K": [0.057, 0.56, 5.5, null]}, "c": {"300 K": [0.049, 0.49, 4.5, null], "600 K": [0.046, 0.46, 4.3, null], "900 K": [0.043, 0.43, 4.0, null]}}, "fermi_level_above_the_conduction_band_bottom_eV": {"300 K": [-0.05, 0.01, 0.15, null], "600 K": [-0.17, -0.04, 0.14, null], "900 K": [-0.3, -0.12, 0.11, null]}, "conductivity_mass_in_electron_masses": {"300 K": [0.5, 0.5, 0.53, null], "600 K": [0.52, 0.52, 0.54, null], "900 K": [0.54, 0.54, 0.57, null]}, "seebeck_mass_in_electron_masses": {"300 K": [0.49, 0.49, 0.5, null], "600 K": [0.5, 0.5, 0.5, null], "900 K": [0.5, 0.5, 0.51, null]}, "highest_power_factor_over_relaxation_time_1e10_W_per_m_K2_s": {"300 K": 2.9, "600 K": 7.9, "900 K": 14}, "doping_at_that_power_factor_per_cm3": {"300 K": 3e+19, "600 K": 8e+19, "900 K": 2e+20}, "seebeck_coefficient_at_that_power_factor_microvolt_per_K": {"300 K": -131, "600 K": -136, "900 K": -134}, "gap_of_these_bands_eV": 5.71}, "ground_state": {"method": "r²SCAN", "program": "dft", "energy_above_hull_meV_per_atom": 0, "magnetic_order": "none"}, "notes_on_the_results": {"notes": ["The bands are r²SCAN's, corrected by a fit to HSE06's own levels at 47 k-points. Near the edges the fit misses a point that is left out of it by about 1 meV, on average.", "The bands have a gap of 5.71 eV, against a gap of 4.64 eV in r²SCAN with spin–orbit coupling.", "Within 0.3 eV of their bottom, the conduction bands have minima at Γ (one valley).", "The sums count the calculated bands' states within 1.2 eV of the band edges, with BoltzTraP2's limit on the Fermi function's argument (fd._FD_XMAX) set to 60. For the second set, our script finds the mean squared velocity at each energy in bins of 0.005 meV, on up to eight randomly shifted k-meshes.", "BoltzTraP2 interpolated the bands from 154 k-points that symmetry leaves distinct, and misses further points near the edges by about 1 meV. The crystal's lattice planes lie up to 8.9 Å apart, so each k-point near a band edge was put on a line of 20 across the zone, at right angles to those planes. As a check, the sums were repeated with lines of half as many, and with a Fourier series that is smoother from one line to the next, each time with other random shifts. That changes the given tables of Seebeck coefficients and conductivities by 2% or less, with a coefficient's size taken as at least 86 μV/K and at most 500.", "A null Seebeck coefficient at one doping is where the Fermi level would lie over 0.5 eV beyond the gap, which wasn't calculated."]}, "run_times": {"this_property": ["r²SCAN+SOC single point with band energies, 3 runs (16 atoms, 75 k-points): from 7 s (bands at 8 k-points) to 15 s (bands at 37 k-points) on 16 vCPUs (AMD EPYC), summing to 35 s.", "Gaussian-process model of a hybrid's correction to the bands, 3 runs: 1 to 2 s each on 4 vCPUs (Intel Xeon), summing to 5 s.", "HSE06+SOC single point with band energies, 2 runs (16 atoms, 32 k-points, light settings): 2.5 min (bands at 17 k-points) and 3.4 min (bands at 22 k-points) on 16 vCPUs (AMD EPYC).", "r²SCAN+SOC single point with band energies (16 atoms, 75 k-points, bands at 117 k-points): 49 s on 16 vCPUs (Intel Xeon).", "BoltzTraP2, band interpolation and Boltzmann transport, 3 runs (16 atoms, 20 bands): from 24 s to 30 s (both of those: 154 irreducible k-points) on 4 vCPUs (AMD EPYC), summing to 79 s.", "BoltzTraP2, band interpolation and search for valleys (16 atoms, 20 bands, 43 irreducible k-points): 2 s on 4 vCPUs (AMD EPYC).", "Together these used 2.0 vCPU-hours."]}}